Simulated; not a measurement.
{"title": "Diffusion of Be through NiSi, by Si vacancies", "series": ["Be in silicides, on a non-metal's site", "Guests in NiSi, on the Si site"], "method": "Plane-wave PAW DFT in our DFT code, in a neutral periodic cell of the ideal crystal, of fixed size, at 0 K, with no zero-point energy or spin–orbit coupling. The learned potential PET-MAD-S 1.6 proposed starting structures, and gives none of the values. r²SCAN relaxed them with quicker settings: a 2×2×2 k-mesh, a smearing of 0.2 eV, coarser grids, larger cores for a host's late metals, and plane waves that fade out around 390 eV. r²SCAN's energies are single points at those structures, on a 6×6×6 mesh (interpolated from a coarser one) with that cutoff at 510 eV and a search for lower electronic and magnetic states, and are extrapolated from a smearing of 0.1 eV to none. PBEsol, RPBE and optB86b-vdW gave single points on the coarse mesh, with spin only where r²SCAN has moments and with those structures stretched to each one's own lattice, and take r²SCAN's correction for the mesh.", "search": "The potential found 23 forms and tried 79 paths between them. r²SCAN then made 15 relaxations, screened the saddles that could matter by single points, and made 16 climbing-image elastic bands, from bent starts. No saddle's vibrations were calculated. The search allows one vacancy, within 4.8 Å of the guest, and at most one host atom on a wrong site, so it leaves out clusters of vacancies. This is diffusion through the perfect lattice, while in a real film grain boundaries are often much faster.", "definitions": "The migration barrier is the highest saddle of the lowest path found on which the guest can travel without end, over the defect's lowest form. The pair has to travel as a whole, so the vacancy must also get round the guest, or leave it and come back. A binding energy is positive where the two attract. The activation energies are the highest saddle over the lone guest on its site, with and without the cost of making the vacancy, and hold at low temperature while few guests are paired. But where a vacancy costs less than the binding energy, most guests on these sites are paired in equilibrium, so the one with equilibrium vacancies counts from the pair, and equals the migration barrier. Clusters aren't allowed for. A guest that prefers another sort of site has to pay that difference too. A removed host atom goes to a reservoir at either of two limits. Each is where the host meets that pure element (face-centred cubic Ni; diamond-cubic Si) or, if that comes first, where the other element's vacancies cost nothing. Each method has its own limits, which are named as in r²SCAN. These are outer bounds, which ignore antisites, the host's other compounds and any that the guest would form. A relaxation volume is by how much the defect would swell the crystal at a fixed shape (which the bulk modulus also assumes), and directions are on the conventional cell's three axes.", "known_errors": "Against measurements, the main method's activation energies with equilibrium vacancies, taken at a pure element's chemical potential or midway between the two and not at these records' narrower limits, were 51% off on average (2.25 eV, and at worst 101% too high, for Mo in MoSi₂) for 10 cases in TiC, ZrC, NbC, NiAl, MoSi₂, TiSi₂, CoSi₂ and TiN, and 9 were too high. That misses our mark for the values. The other functionals erred alike. The cell's size and the search's limits explain a part. The rest, which wasn't tested, is probably that real samples are off stoichiometry, and diffuse by clusters of defects or along boundaries. So diffusion in a real film may be many decades faster. The barrier wasn't checked apart from the other terms. In tests, a final mesh 1.6 times as dense moved 9 barriers by 0.01 eV on average (0.4% of their size, and 0.03 eV at most), and 21 vacancies' formation energies by 0.03 eV on average (1.4% of their size, and 0.13 eV at most). Cells of twice the size moved 14 barriers by 0.09 eV on average (3.0% of their size, and 0.39 eV at most), and 12 vacancies' formation energies by 0.07 eV on average (2.3% of their size, and 0.29 eV at most). VASP in our DFT code's place moved 7 barriers by 0.01 eV on average (0.3% of their size, and 0.02 eV at most), and 4 vacancies' formation energies by 0.01 eV on average (0.3% of their size, and 0.02 eV at most). The search can miss a lower path or form. Of 53 routes that a test searched again, twice as hard and with other potentials, 4 ended with a saddle or a resting form over 0.1 eV lower, and 2 with one that much higher, by up to 23% of the barrier. Binding energies are less sure in proportion. The denser mesh moved 7 of them by 0.03 eV on average (9% of their size, and 0.06 eV at most), and the larger cells moved 10 by 0.04 eV (10%, and 0.14 eV at most).", "host": {"name": "NiSi", "structure": "MnP type", "space_group": "Pnma (62)", "r²SCAN lattice constants, Å": [5.113, 3.343, 5.57], "r²SCAN bulk modulus, GPa": 182, "supercell": "96 sites, at least 11.14 Å from their images", "formation energy, eV per atom": {"r²SCAN": -0.47, "PBEsol": -0.59, "RPBE": -0.46, "optB86b-vdW": -0.49}, "r²SCAN mean Bader charges, e": {"Ni": -0.53, "Si": 0.53}, "r²SCAN chemical potentials, in eV from the pure elements'": {"Ni-rich": {"Ni": 0.0, "Si": -0.95}, "Si-rich": {"Ni": -0.95, "Si": 0.0}}}, "values": {"migration barrier, eV": {"r²SCAN": 0.9, "PBEsol": 1.05, "RPBE": 0.82, "optB86b-vdW": 0.92}, "vacancy's formation energy, eV": {"against pure Si": {"r²SCAN": 1.65, "PBEsol": 2.08, "RPBE": 1.49, "optB86b-vdW": 1.74}, "Ni-rich": {"r²SCAN": 0.7, "PBEsol": 0.9, "RPBE": 0.56, "optB86b-vdW": 0.76}, "Si-rich": {"r²SCAN": 1.65, "PBEsol": 2.08, "RPBE": 1.49, "optB86b-vdW": 1.74}}, "activation energy with equilibrium vacancies, eV": {"Ni-rich": {"r²SCAN": 1.75, "PBEsol": 2.09, "RPBE": 1.53, "optB86b-vdW": 1.82}, "Si-rich": {"r²SCAN": 2.69, "PBEsol": 3.27, "RPBE": 2.46, "optB86b-vdW": 2.81}}, "binding energy of the lowest pair, eV": {"r²SCAN": -0.14, "PBEsol": -0.13, "RPBE": -0.15, "optB86b-vdW": -0.15}, "activation energy at a fixed concentration of vacancies, eV": {"r²SCAN": 1.04, "PBEsol": 1.19, "RPBE": 0.97, "optB86b-vdW": 1.07}, "r²SCAN binding energy of a pair 4.6 Å apart, eV": -0.14, "the path's highest hop that moves the guest": {"in which": "the guest moves 1.8 Å", "its top over the lowest pair, eV": {"r²SCAN": 0.9, "PBEsol": 1.05, "RPBE": 0.82, "optB86b-vdW": 0.92}}, "directions": "That barrier is for travel along [0 1 0] or any equivalent. A vacancy that goes further than 4.8 Å from the guest wasn't tried, and might open more directions at that barrier.", "migration barrier in all three dimensions (an upper bound), eV": {"r²SCAN": 1.48, "PBEsol": 1.58, "RPBE": 1.37, "optB86b-vdW": 1.47}, "agreement": "r²SCAN, PBEsol, RPBE and optB86b-vdW put the migration barrier from 0.82 to 1.05 eV, a spread of 26% of r²SCAN's value."}, "rates": {"about": "Each is log₁₀ of a rate in s⁻¹, as ν exp(−E/kT) with that functional's energy. ν is 11 THz, the frequency in a sine-shaped well of the limiting hop's r²SCAN height, length and mass. That leaves out the entropy and the number of equivalent hops, which can add two or more decades, and an error of 0.1 eV is 0.75 decades at 400 °C.", "one pair's passages over the highest saddle": {"100 °C": {"r²SCAN": 0.9, "PBEsol": -1.1, "RPBE": 2.0, "optB86b-vdW": 0.7}, "400 °C": {"r²SCAN": 6.3, "PBEsol": 5.2, "RPBE": 6.9, "optB86b-vdW": 6.2}, "800 °C": {"r²SCAN": 8.8, "PBEsol": 8.1, "RPBE": 9.2, "optB86b-vdW": 8.7}}}, "the lowest form, in r²SCAN": {"form": "The guest is on a site of Si, 0.03 Å from its centre. Empty site: Si (4.6 Å from the guest).", "guest's nearest atoms' distances, Å": {"Ni": [2.26, 2.29, 2.32, 2.34, 2.35, 2.37], "Si": [2.55, 2.56]}, "guest's Bader charge, e": 1.5, "guest's Bader volume, Å³": 2.7, "guest's moment, μB": 0.0, "relaxation volume, Å³": -9.2, "atoms around the guest (x y z from it, Å)": "Ni -1.69 0.03 1.50; Ni -1.53 -1.61 -0.55; Ni 0.96 1.67 -1.30; Ni 0.95 -1.69 -1.31; Ni 0.86 0.00 2.19; Ni -1.61 1.63 -0.60; Si 1.75 -1.65 0.87; Si 1.76 1.64 0.89; Si 2.51 -0.02 -1.86; Si -2.54 -0.06 -1.84; Si -0.73 -1.65 2.72; Si -0.74 1.64 -2.76; Si -0.72 1.67 2.75; Si -0.02 3.30 -0.02; Si -0.05 -3.32 -0.05; Si -0.82 -1.73 -2.74; Ni 0.84 -0.04 -3.39"}, "the highest saddle, in r²SCAN": {"on a hop in which": "the guest moves 1.8 Å", "guest's nearest atoms' distances, Å": {"Ni": [2.05, 2.16, 2.24, 2.25], "Si": [2.15, 2.39]}, "guest's Bader charge, e": 1.53, "guest's Bader volume, Å³": 2.5, "guest's moment, μB": 0.0, "relaxation volume, Å³": -5.2, "atoms around the guest (x y z from it, Å)": "Ni 1.58 0.48 1.22; Si -2.06 0.52 -0.33; Ni 1.58 -1.11 -0.96; Ni -1.14 0.53 1.85; Ni -1.03 -1.13 -1.66; Si 0.58 0.50 -2.26; Ni 1.52 2.08 -0.93; Ni -1.04 2.11 -1.65; Si 3.19 0.51 -0.33; Si -1.88 -2.76 -0.31; Si 0.58 0.50 3.28; Ni 1.49 -2.87 1.18"}, "path": {"about": "Energies here are r²SCAN's with the quicker settings, over form A, which is the lowest with the final ones. These hops can be repeated without end, and each round advances the guest by 1.67 Å along [0 1 0] on average.", "forms": {"A": {"energy, eV": 0.0, "form": "The guest is on a site of Si, 0.03 Å from its centre. Empty site: Si (4.6 Å from the guest)."}, "B": {"energy, eV": 0.12, "form": "The guest is on a site of Si, 0.05 Å from its centre. Empty site: Si (3.3 Å from the guest)."}, "C": {"energy, eV": 0.84, "form": "The guest lies off the sites, 1.82 Å from the nearest. Empty sites: Si (1.8 Å from the guest), Si (1.8 Å from the guest)."}, "D": {"energy, eV": 0.26, "form": "The guest is on a site of Si, 0.07 Å from its centre. Empty site: Si (2.6 Å from the guest)."}}, "hops": [{"from": "B", "to": "C", "in which": "the guest moves 1.8 Å", "top, eV": 0.91}, {"from": "C", "to": "B", "in which": "the guest moves 1.8 Å", "top, eV": 0.91}, {"from": "B", "to": "D", "in which": "an atom of Si moves 2.31 Å", "top, eV": 0.69}, {"from": "D", "to": "D", "in which": "the guest moves 2.51 Å", "top, eV": 0.7}, {"from": "D", "to": "B", "in which": "an atom of Si moves 2.31 Å", "top, eV": 0.69}]}, "run_times": ["r²SCAN relaxation of the perfect supercell, in our DFT code (96 atoms): 26 s on 16 vCPUs (AMD EPYC).", "r²SCAN single points at the full cutoff, on the fine mesh with a search for lower electronic states, and on the coarse mesh, in our DFT code, 2 runs (95 to 96 atoms): 748 to 934 s each on 16 vCPUs (AMD EPYC).", "single points in PBEsol, RPBE, optB86b-vdW, in our DFT code, 2 runs (95 to 96 atoms): 66 to 81 s each on 8 vCPUs (AMD EPYC).", "relaxations of a reference crystal or molecule in each functional, in our DFT code, 8 runs (1 to 8 atoms): 6 to 66 s each on 8 vCPUs (AMD EPYC).", "a search for forms and paths with the learned potential PET-MAD-S 1.6, which only proposes structures (95 atoms): 467 s on 8 vCPUs (Intel Xeon).", "a stretch of the search for the lowest path, which is many r²SCAN relaxations and elastic bands, in our DFT code (95 atoms): 189 s on one H100.", "r²SCAN single points at the full cutoff, on the fine mesh with a search for lower electronic states, and on the coarse mesh, in our DFT code, 8 runs (95 to 96 atoms): 36 to 53 s each on one H100.", "single points in PBEsol, RPBE, optB86b-vdW, in our DFT code, 2 runs (95 to 96 atoms): 14 to 49 s each on one H100.", "a search for single sites' forms with the learned potential PET-MAD-S 1.6, which only proposes structures, 2 runs (95 to 96 atoms): 56 to 268 s each on 4 vCPUs (Intel Xeon).", "r²SCAN relaxations of one site, in our DFT code, 2 runs (95 to 96 atoms): 30 to 129 s each on 8 vCPUs (AMD EPYC)."]}